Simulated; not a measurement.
{"formula": "KNpPuCl6", "space_group": "P-31c", "property": "relaxed structure and formation energy", "method": {"name": "r²SCAN+rVV10", "program": "dft", "known_error": "On compounds of Pa to Cm in our tests, with or without rVV10, it missed over 50 measured formation enthalpies by 0.07 to 0.08 eV per atom and 147 volumes by 2.2% on average."}, "notes": ["A learned potential took the relaxation's first steps, and DFT finished it. No distortion of lower symmetry was looked for, except any that an order of spins or orbitals brings, so the crystal may be unstable against one.", "The values with spin–orbit coupling rest on a further run, with no atom moved and the spins started along c. All the others leave it out. With Pa to Cm we haven't tested the coupling's effect on the formation energy against measurement, and it can differ much between functionals and between programs.", "The hull is built from a list of measured and predicted phases of these elements, in the same method. Most of those were relaxed by a learned potential and then loosely by DFT, which in a few left the potential's cell as it was.", "In our tests the cohesive energies of Th to Cm missed by up to 1 eV per atom.", "The density takes Pu's mass number as 244.", "Our list of phases has no other structure of this formula, so none was compared.", "A partly filled 5f shell has several states in r²SCAN, and a calculation can end in one that is up to 0.1 eV per atom above the lowest, with another gap and another ranking of the magnetic orders.", "The moments on neptunium and plutonium are the spins alone, without the orbital moment, which opposes the spin and is usually as large or larger. The real moments on neptunium and plutonium, and their order, may be quite different, or they may vanish. With five 5f electrons plutonium's real moment is about 1 μB at most, and with six it is zero, so a larger spin here doesn't mean a larger real moment.", "Neptunium and plutonium have no stable isotopes, so this crystal is radioactive.", "r²SCAN+rVV10 can choose the wrong magnetic order, or give one to a crystal that really has none."], "caution": "Some of these results are doubtful; see the notes after them.", "structure": {"cell": {"a": 7.283, "c": 12.663}, "sites": [["K", "2b", 0, 0, 0], ["Np", "2c", "1/3", "2/3", 0.25], ["Pu", "2d", "2/3", "1/3", 0.25], ["Cl", "12i", 0.005, 0.3638, 0.1287]], "relaxed_in": "r²SCAN+rVV10", "before_relaxation": {"source": "a calculated one from the Alexandria database", "space_group": "P-31c", "cell": {"a": 7.239, "c": 13.715}, "sites": [["K", "2b", 0, 0, 0], ["Np", "2c", "1/3", "2/3", 0.25], ["Pu", "2d", "2/3", "1/3", 0.25], ["Cl", "12i", 0.0033, 0.3659, 0.1367]]}}, "values": {"formation_energy_eV_per_atom": -2.346, "energy_above_hull_meV_per_atom": 93, "cohesive_energy_eV_per_atom": 4.28, "band_gap_eV": 0.39, "gap_is_direct": false, "least_direct_gap_eV": 0.42, "density_g_per_cm3": 4.18, "volume_Å3_per_atom": 32.32, "magnetic_order": "ferromagnetic", "kind_of_order_is_decided_in_this_method": false, "net_moment_μB_per_formula_unit": 10.0, "formation_energy_with_spin_orbit_eV_per_atom": -2.285, "band_gap_with_spin_orbit_eV": 0.36, "dimensions_of_bonding": 3, "is_polar": false, "nearest_neighbours_Å": {"Np–Cl": 2.77, "Pu–Cl": 2.82, "K–Cl": 3.1}, "neighbours": {"K": "6 Cl at 3.10 Å [KCl₆ octahedron, angles 85 to 95°]", "Np": "6 Cl at 2.77 Å [NpCl₆ octahedron, angles 83 to 93°]", "Pu": "6 Cl at 2.82 Å [PuCl₆ octahedron, angles 81 to 93°]", "Cl": "1 Np at 2.77 Å, 1 Pu at 2.82 Å and 1 K at 3.10 Å"}, "lowest_mixture_of_other_formulas": [{"formula": "K2NpCl5", "space_group": "Pnma", "share_of_atoms": 0.444, "formation_energy_eV_per_atom": -2.452, "structure_is_by_analogy": true}, {"formula": "Pu2Cl5", "space_group": "C2/c", "share_of_atoms": 0.389, "formation_energy_eV_per_atom": -2.505, "structure_is_from": "OQMD"}, {"formula": "NpCl3", "space_group": "P6_3/m", "share_of_atoms": 0.148, "formation_energy_eV_per_atom": -2.533, "structure_is_from": "the Materials Project"}, {"formula": "Np", "share_of_atoms": 0.018}], "energy_above_that_mixture_meV_per_atom": 93}, "notes_on_the_results": {"notes": ["Through its 6 Cl, Np shares edges with 3 Pu. Through its 6 Cl, Pu shares edges with 3 Np. That count leaves out K.", "The formation energy is relative to bcc K, α-Np, distorted δ-Pu (not its usual form, antiferromagnetic in r²SCAN+rVV10, unlike the real metal) and Cl₂ molecules.", "The magnetic order is undecided, since an order that lay near or below parallel spins in rougher runs has no final run on this structure.", "A distortion to a lower symmetry strains the crystal by up to 2.1% and shifts atoms by up to 0.07 Å, which is averaged out in the structure that is given. Before that averaging, Np has 6 Cl (2 at 2.75, 2 at 2.77 and 2 at 2.79 Å); Pu has 6 Cl (4 at 2.81 and 2 at 2.83 Å).", "Both edges of the gap belong to the majority spin. The least direct gap within one spin lies at M. r²SCAN puts the filled 5f levels of neptunium and plutonium too high and the empty ones too low, so the real gap may be much wider than r²SCAN's, as it was by 1.5 to 2 eV in our tests of three dioxides.", "Spin–orbit coupling changes the gap by at most a third, and on average narrows the direct gaps by under a third of the least one, so the bands are taken not to be inverted by it."]}, "run_times": {"relaxation_and_ground_state": ["The learned potential PET-OMat, first guess at the structure, which DFT may not use (18 atoms): 9 s on 4 vCPUs (AMD EPYC).", "r²SCAN+rVV10 single point, 29 runs (spin-polarised): from 30 s (18 atoms, 32 k-points, light settings) to 45 min (36 atoms, 16 k-points, light settings) on 16 vCPUs, summing to 3.8 h.", "r²SCAN+rVV10 single point (36 atoms, 45 k-points, spin-polarised): 63 min on 32 vCPUs (Intel Xeon).", "r²SCAN+rVV10 relaxation, 3 runs (spin-polarised): from 3.3 min (18 atoms, 48 k-points, 7 steps) to 15 min (36 atoms, 32 k-points, 8 steps) on 16 vCPUs (Intel Xeon), summing to 22 min.", "r²SCAN+rVV10 relaxation, 4 runs (36 atoms, spin-polarised): from 7.1 min (45 k-points, 2 steps) to 2.3 h (45 k-points, 7 steps) on 32 vCPUs, summing to 3.3 h.", "r²SCAN+rVV10 relaxation, with its SCF unconverged, 4 runs (36 atoms, spin-polarised): from 6.5 min to 13 min (both of those: 45 k-points) on 16 vCPUs (Intel Xeon), summing to 34 min.", "r²SCAN+rVV10 single point, with its SCF unconverged, 2 runs (36 atoms, spin-polarised): 11 min (16 k-points, light settings) and 18 min (45 k-points) on 16 vCPUs (Intel Xeon).", "r²SCAN+rVV10 single point with band energies, 3 runs (18 atoms, spin-polarised): from 2.8 min (24 k-points, bands at 17 k-points) to 7.3 min (60 k-points, bands at 53 k-points) on 16 vCPUs (Intel Xeon), summing to 15 min.", "r²SCAN+rVV10+SOC single point with band energies, 2 runs (18 atoms, 24 k-points): 8.4 min (bands at 17 k-points) and 47 min (with a search for the band edges over many further k-points) on 16 vCPUs (Intel Xeon).", "Together these used 241 vCPU-hours."]}}